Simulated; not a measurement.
{"material": "amorphous Zr₇₂Mo₂₈", "family": "amorphous metals", "design": {"base": "Zr", "second": "Mo", "second_percent": 28, "third": null, "third_percent": 0, "fourth": null, "fourth_percent": 0}, "nominal_atomic_percent": {"Mo": 28.0, "Zr": 72.0}, "method": "One cell of this glass, which learned potentials quenched from the melt and DFT then relaxed. One cell's values scatter about the glass's. So fast a quench leaves more disorder than a real glass has, and the composition may really crystallise or unmix. VASP then calculated the cells in r²SCAN at one k-point, without spin. A cell counts as relaxed if no force is over 0.15 eV/Å. For the moduli, our DFT code relaxed the atoms of this cell further, to a tolerance of 0.01 eV/Å, in r²SCAN at one k-point, at VASP's volume and with spin treated as in VASP. Atoms moved by up to 0.19 Å, so the moduli are of a slightly different structure from the other values'. Our DFT code then relaxed the atoms again under each of six strains, at ±1%. A cell gives no moduli if an atom then moves by over 0.15 Å. One k-point is coarse for a metal, so a finer mesh could move the moduli either way. The moduli are Voigt's averages, an upper bound. Neighbours are counted within the mean of their solid-angle shells, and their means are over the atoms. The mean bond length averages each kind of bond's median. The formation energy is from the elements' crystals and molecules, whose runs had their own cutoff and k-meshes, with no correction.", "check_against_measurements": {"summary": "Against measurements on amorphous metals, this method's mean error, and its root-mean-square error in a change, were: density 3% high and 9% (31 cases); Young's modulus 9% low and 17% (58 cases, and 2 with no value). Over amorphous materials of all sorts, they were 1% high and 2% for 50 bond lengths, and 1% high and 13% for 53 coordination numbers. No formation energy or thermal conductivity was compared. Magnetisations were compared almost only for alloys rich in Fe, Co and Ni. The spins start parallel, so a dilute alloy can keep a moment here and really be no ferromagnet, as Co₄₅Y₅₅ did, with 0.12 T. Moduli for which DFT relaxed the atoms under strain, as here, weren't compared with measurements. In those that were, a learned potential proposed how the atoms shift, which relaxes them less fully, and so gives stiffer values. So this record's method is probably further below measured moduli, on average, than that comparison shows.", "properties": {"density": {"bar": "missed, with an error in a change of 9%, against a bar of 5.5% and 80% for predicting no change", "least_change_taken_as_resolved": "10%"}, "Young's modulus": {"bar": "unchecked", "least_change_taken_as_resolved": "22%"}}}, "atoms_in_the_cell": {"Mo": 28, "Zr": 72}, "density_g_per_cm3": 7.312, "youngs_modulus_gpa": 64.833, "mean_coordination": 12.52, "mean_bond_length_angstrom": 3.131, "formation_energy_ev_per_atom": 0.134, "bulk_modulus_gpa": 110.715, "shear_modulus_gpa": 23.115, "failures": [], "structure_from_the_learned_potential": {"cubic_cell_side_angstrom": 12.836, "positions_angstrom": {"Mo": [[4.363, 11.884, 9.17], [0.42, 0.647, 6.357], [6.755, 5.989, 1.373], [1.187, 12.402, 0.085], [11.676, 0.275, 4.141], [3.303, 4.689, 7.968], [3.024, 7.932, 7.149], [4.258, 5.864, 0.063], [11.968, 5.465, 6.672], [9.321, 5.292, 10.733], [1.875, 3.658, 9.775], [7.407, 5.229, 6.451], [12.153, 9.644, 9.4], [10.385, 2.443, 10.995], [2.972, 7.907, 12.319], [7.06, 6.393, 9.088], [5.951, 4.236, 8.429], [6.719, 5.22, 11.368], [7.346, 0.994, 1.514], [4.87, 0.579, 6.381], [2.713, 8.781, 4.427], [7.395, 2.696, 11.055], [9.84, 10.776, 10.143], [4.018, 11.459, 4.116], [0.411, 8.736, 3.61], [7.533, 8.679, 1.921], [7.547, 7.988, 6.927], [11.087, 4.693, 12.331]], "Zr": [[1.08, 3.49, 6.779], [5.904, 7.905, 11.809], [8.657, 3.584, 0.453], [12.312, 6.202, 4.029], [2.569, 1.082, 4.907], [12.267, 3.019, 4.301], [9.706, 4.483, 5.47], [6.759, 0.016, 4.288], [10.989, 2.14, 6.885], [11.897, 11.653, 7.643], [11.551, 7.375, 10.791], [2.099, 6.726, 2.029], [12.645, 4.285, 1.538], [0.787, 1.307, 2.282], [11.114, 10.505, 4.712], [11.91, 4.355, 9.432], [1.511, 11.698, 9.554], [0.227, 8.645, 6.553], [4.817, 8.333, 1.926], [11.766, 12.377, 11.226], [10.147, 8.673, 2.591], [4.436, 3.479, 10.724], [2.318, 9.006, 9.434], [2.774, 3.388, 0.541], [3.052, 1.486, 8.1], [2.125, 6.122, 5.44], [10.088, 6.699, 8.154], [8.039, 9.948, 4.587], [8.796, 0.24, 12.073], [5.812, 11.271, 2.026], [6.463, 11.535, 7.01], [0.663, 9.648, 11.918], [3.95, 10.63, 11.872], [9.127, 11.787, 2.332], [7.2, 3.886, 3.589], [2.26, 10.003, 1.731], [8.441, 8.418, 10.109], [8.946, 6.971, 0.015], [4.597, 3.395, 5.862], [8.787, 3.679, 8.685], [5.36, 9.053, 8.564], [6.162, 1.362, 8.926], [5.221, 9.201, 5.081], [2.295, 3.775, 3.483], [5.695, 0.538, 12.196], [0.314, 2.493, 11.881], [9.364, 0.457, 8.972], [5.133, 6.46, 6.523], [9.388, 1.934, 3.484], [4.064, 6.405, 9.812], [9.357, 9.986, 7.559], [12.126, 11.278, 1.677], [10.015, 7.591, 5.453], [0.015, 1.493, 9.107], [0.919, 6.417, 8.528], [6.902, 11.355, 10.042], [10.982, 1.54, 0.914], [1.127, 11.33, 4.282], [9.363, 12.617, 5.778], [5.71, 3.474, 0.726], [9.801, 5.408, 2.508], [4.928, 1.911, 3.171], [10.372, 9.781, 12.553], [12.246, 7.42, 0.979], [3.059, 11.072, 6.785], [7.54, 2.264, 6.263], [7.359, 6.929, 4.029], [2.882, 0.842, 11.145], [7.447, 10.367, 12.673], [1.278, 5.677, 11.732], [4.673, 5.468, 3.175], [3.383, 0.07, 1.51]]}}, "structure_relaxed_by_dft": {"cubic_cell_side_angstrom": 12.809, "positions_angstrom": {"Mo": [[4.326, 11.644, 8.811], [0.325, 0.563, 6.358], [6.78, 5.957, 1.45], [1.248, 12.334, 12.656], [11.744, 0.339, 3.969], [3.292, 4.822, 7.948], [2.937, 8.135, 7.203], [4.19, 5.921, 0.168], [11.944, 5.401, 6.611], [9.292, 5.185, 10.625], [1.932, 3.688, 9.74], [7.255, 5.157, 6.37], [11.757, 9.665, 9.432], [10.464, 2.419, 10.961], [2.928, 7.92, 12.275], [7.044, 6.398, 9.135], [5.944, 4.279, 8.358], [6.569, 5.231, 11.434], [7.396, 1.087, 1.701], [4.812, 0.123, 6.101], [2.834, 8.789, 4.503], [7.423, 2.697, 10.952], [9.534, 10.944, 10.095], [3.874, 11.393, 3.929], [0.459, 8.677, 3.653], [7.726, 8.373, 2.003], [7.535, 8.028, 6.953], [11.061, 4.62, 12.231]], "Zr": [[1.169, 3.473, 6.785], [5.907, 7.943, 12.009], [8.554, 3.576, 0.372], [12.314, 6.111, 3.96], [2.422, 1.148, 4.915], [12.36, 2.95, 4.232], [9.67, 4.41, 5.41], [6.771, 12.576, 4.481], [11.078, 2.189, 6.946], [11.794, 11.647, 7.808], [11.491, 7.274, 10.634], [2.079, 6.684, 2.033], [12.671, 4.25, 1.467], [0.858, 1.261, 2.084], [11.129, 10.614, 4.716], [11.964, 4.301, 9.4], [1.505, 11.715, 9.799], [0.076, 8.556, 6.451], [4.872, 8.344, 2.27], [11.631, 12.418, 11.204], [10.396, 8.766, 2.515], [4.483, 3.542, 10.652], [2.123, 9.067, 9.336], [2.763, 3.417, 0.422], [3.19, 1.432, 8.004], [2.12, 6.122, 5.399], [10.012, 6.626, 8.057], [8.006, 9.877, 4.516], [8.804, 0.154, 12.244], [5.857, 11.278, 1.968], [6.99, 11.496, 7.444], [0.6, 9.515, 11.847], [3.896, 10.528, 11.833], [9.162, 11.718, 2.377], [7.203, 3.772, 3.5], [2.234, 9.881, 1.638], [8.385, 8.583, 9.959], [8.874, 6.908, 12.612], [4.475, 3.447, 5.856], [8.783, 3.612, 8.573], [5.36, 9.044, 8.811], [6.124, 1.392, 8.923], [5.201, 9.682, 5.665], [2.399, 3.694, 3.373], [5.795, 0.749, 12.47], [0.48, 2.389, 11.796], [9.239, 0.549, 9.05], [5.059, 6.676, 6.565], [9.401, 1.903, 3.488], [4.055, 6.507, 9.839], [9.573, 9.768, 7.33], [12.037, 11.321, 1.507], [10.0, 7.524, 5.208], [0.225, 1.426, 9.078], [0.924, 6.424, 8.439], [6.551, 11.525, 10.374], [10.95, 1.609, 0.89], [1.132, 11.376, 3.984], [9.428, 12.745, 5.918], [5.609, 3.534, 0.862], [9.729, 5.402, 2.46], [4.936, 1.717, 3.304], [10.353, 9.664, 12.381], [12.142, 7.294, 0.872], [2.487, 11.164, 6.724], [7.38, 2.243, 6.207], [7.221, 6.886, 4.183], [3.313, 0.817, 10.958], [7.582, 10.2, 12.739], [1.26, 5.707, 11.641], [4.637, 5.484, 3.31], [3.371, 0.06, 1.405]]}}, "run_times": ["tight r²SCAN relaxation in our DFT code, 6 runs (100 atoms): 70 to 127 s each on 16 vCPUs (AMD EPYC, Intel Xeon).", "r²SCAN relaxations in our DFT code at a strain of each sign, 26 runs (100 atoms): 79 to 268 s each on 16 vCPUs (AMD EPYC, Intel Xeon)."]}